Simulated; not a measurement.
{"formula": "Al2TiI2Br6", "space_group": "C2/m", "property": "magnetic ordering temperature, exchange couplings and magnons", "method": {"name": "r²SCAN+U+rVV10 (U = 1.4 eV on Ti) fit to collinear orders' energies, with a classical Monte Carlo", "program": "The DFT code and UppASD 6.0.2", "known_error": "On oxides and fluorides with a U it was mostly too low, and came within a quarter of the measured ordering temperature for 7 of 9 in our first test but only 1 of 11 in a second, where it gave 0.1 to 2 times the measured one, and it was far too high for a ferromagnetic iodide."}, "notes": ["The couplings are from the energies of collinear orders, with the relaxed crystal held. 10 runs were made, in cells of up to 22 atoms. The k-meshes have 18 points.", "The magnons are from linear spin-wave theory without anisotropy.", "The Curie–Weiss temperature is much rougher than an ordering temperature, and can have the wrong sign where couplings compete.", "A coupling's neighbours are the number of such pairs that an atom of its first site has, on average.", "With the same couplings, quantum spins S would have mean-field and Curie–Weiss temperatures (S + 1)/S times as large as these classical ones.", "With a U the couplings and magnons may still be too strong. Classical spins order too low, which can hide that in the temperature.", "The values leave out spin–orbit coupling.", "The remaining notes are on the crystal's structure and ground state.", "In our tests on five chlorides and bromides, the gap in r²SCAN with a U was up to 1.5 eV too narrow.", "r²SCAN+U+rVV10 can choose the wrong magnetic order, or give one to a crystal that really has none."], "caution": "Some of these results are doubtful; see the notes after them.", "structure": {"cell": {"a": 13.709, "b": 8.237, "c": 6.617, "beta": 92.66}, "sites": [["Al", "4i", 0.1736, 0, 0.6354], ["Ti", "2a", 0, 0, 0], ["I", "4i", 0.1817, 0, 0.2505], ["Br", "4i", 0.3314, 0, 0.7547], ["Br", "8j", 0.083, 0.2197, 0.7519]], "relaxed_in": "r²SCAN+U+rVV10 (U = 1.4 eV on Ti)", "starting_structure": "a calculated one from the Open Quantum Materials Database"}, "values": {"neel_temperature_K": null, "mean_field_temperature_K": 8.2, "curie_weiss_temperature_K": -8.3, "model_keeps_the_order": true, "magnon_bandwidth_meV": 2.1, "fastest_magnon_speed_km_per_s": 2.1, "slowest_magnon_speed_km_per_s": 0.11, "mean_spins_with_what_they_induce_μB": {"Ti": 2.0}, "chief_couplings": [{"pair": "Ti–Ti", "distance_Å": 6.62, "neighbours": 2, "spins": "opposed", "J_meV": -1.04}, {"pair": "Ti–Ti", "distance_Å": 8.0, "neighbours": 4, "spins": "opposed", "J_meV": -0.01}, {"pair": "Ti–Ti", "distance_Å": 8.24, "neighbours": 2, "spins": "parallel", "J_meV": 0.0}]}, "ground_state": {"method": "r²SCAN+U+rVV10", "program": "dft", "energy_above_hull_meV_per_atom": 11, "magnetic_order": "antiferromagnetic"}, "notes_on_the_results": {"notes": ["They are fitted to E = −Σ J e·e over pairs of unit vectors, so a positive J favours parallel spins. There are 3 couplings, out to 8.2 Å, which take in those of longer bonds. The fit misses the energies by 0.00 meV per spin, where those energies span 2.1 meV per spin.", "All of one atom's couplings add up to: Ti +2.12 meV. In such a sum each counts as positive where it favours this order. In the model, parallel spins lie 2.1 meV per spin above this order, with the structure held.", "In the model this order is stable against every small turn, so no spiral, canting or other order lies lower.", "In a classical Monte Carlo (UppASD) it orders at 1.4 K, against 8.2 K in mean field. Its couplings of over a twentieth of the strongest join the spins only into chains. The Monte Carlo's figure then rests on what little holds the order together, and on the shape of the sample that was simulated, so it isn't given as a value. Whether and where the real crystal orders would also depend on quantum fluctuations and on the anisotropy, which is left out.", "The remaining notes are on the crystal's structure and ground state.", "The crystal's relaxation moved far from the starting structure."]}, "run_times": {"this_property": ["r²SCAN+U+rVV10 single point, 10 runs (22 atoms, 18 k-points, spin-polarised): 9 to 17 s each on 16 vCPUs, summing to 2.3 min.", "UppASD, classical Heisenberg Monte Carlo temperature scan with the model's ground state and spin waves (2 spins and 8 couplings per cell, supercells of some thousands of spins): 20 s on 16 vCPUs (AMD EPYC).", "Together these used 42 vCPU-minutes."]}}